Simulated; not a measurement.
{"material": "amorphous La₀.₇P₀.₃O₁.₈ on GaN", "family": "amorphous insulators on GaN and silicon carbide", "design": {"channel": "GaN", "host": "La", "guest": "P", "share": 0.3, "nitrogen": 0}, "what": "one cell of amorphous La₀.₇P₀.₃O₁.₈", "formula": "La24O61P10", "method": "Quenched from the melt with the learned potential PET-MAD, which also gave the vibrations, and relaxed with its cell in r²SCAN (our DFT code). The gap with vibrations is from one snapshot, so its difference from the gap at rest is noisy. A gap is at Γ. It passes over one filled level for every 20 anions, and up to as many empty ones that are spread over fewer than ten atoms. The optical permittivity is from r²SCAN in VASP.", "check_against_measurements": {"summary": "Barriers for holes were compared with 18 photoemission values from three groups, mostly of simple oxides on GaN. A change of insulator within one group's values was 0.63 eV off, against 1.03 eV for predicting no change, but among the metal oxides alone it was hardly better than predicting no change. Barriers for electrons failed the same check (1.6 eV off, no better than no change), and oxynitrides, the interface's own dipole and the other properties are unchecked.", "properties": {"barrier for holes": {"bar": "missed, with an error in a change of 0.63 eV, where 0.5 was allowed and predicting no change gives 1.03", "least_change_taken_as_resolved": "0.65 eV"}}, "failed": {"barrier for electrons": "an error in a change of 1.63 eV, against a bar of 0.50 and 1.60 for predicting no change"}}, "known_limit": "Against 12 measured cases on GaN and SiC, ten of this method's conduction edges were within about 0.8 eV, as often high as low. MgO's was about 3 eV too low, and that of an oxide of Al and Ti 1.5 eV too high. So a change in the barrier for electrons between insulators was no better than predicting none.", "caveats": ["By our own rule, a cell is partly crystallised if its cations' strongest Bragg peak is over half a perfect crystal's. Glassy ones have 0.15 to 0.4 of it, and some lie between.", "The hybrid's gaps of these glasses can miss those of real films by about 2 eV either way. Silica's is 9.9 eV against a measured 8.9 (Afanas'ev and Stesmans, 2000), and MgO's barriers on GaN are 2.3 eV for holes and 0.1 for electrons, against a measured 1.2 and 2.8 (Supardan and colleagues, 2019)."], "quench_ps": 13.8, "partly_crystallised": false, "density_g_cm3": 5.296, "optical_permittivity_zz": 3.431, "gap_ev": {"r2scan": 4.24, "hse06": 5.372, "dielectric_dependent_pbe0": 6.491, "dielectric_dependent_pbe0_with_vibrations": 5.862}, "cations": {"La": {"anions_around": 7.625, "median_bond_angstrom": 2.572}, "P": {"anions_around": 4.0, "median_bond_angstrom": 1.543}}, "largest_force_left_ev_angstrom": 0.041, "structure_from_learned_potential": {"lattice_angstrom": [[11.382, 0.0, 0.0], [0.0, 11.382, 0.0], [0.0, 0.0, 11.382]], "sites_fractional": [["O", 0.9826, 0.1036, 0.7567], ["La", 0.5879, 0.7581, 0.4999], ["O", 0.1503, 0.866, 0.3984], ["O", 0.914, 0.7003, 0.3516], ["La", 0.7854, 0.3109, 0.1451], ["La", 0.8858, 0.5474, 0.4641], ["O", 0.7786, 0.7218, 0.5645], ["O", 0.0016, 0.4521, 0.8947], ["O", 0.592, 0.6529, 0.7517], ["O", 0.018, 0.3967, 0.5796], ["La", 0.6706, 0.0599, 0.342], ["O", 0.2798, 0.1644, 0.0094], ["P", 0.5146, 0.0046, 0.6864], ["O", 0.8102, 0.1013, 0.6263], ["P", 0.348, 0.4077, 0.834], ["La", 0.1215, 0.7926, 0.053], ["La", 0.4003, 0.9051, 0.2376], ["O", 0.6696, 0.6478, 0.2999], ["La", 0.0762, 0.2463, 0.8858], ["O", 0.1081, 0.4896, 0.4038], ["P", 0.5786, 0.5515, 0.3028], ["La", 0.9658, 0.0555, 0.1781], ["O", 0.9794, 0.2542, 0.0712], ["O", 0.7999, 0.4585, 0.9849], ["O", 0.2753, 0.3925, 0.1714], ["O", 0.0835, 0.5951, 0.1228], ["O", 0.5931, 0.8497, 0.9049], ["O", 0.2115, 0.7735, 0.687], ["O", 0.218, 0.4061, 0.86], ["O", 0.5327, 0.0997, 0.5901], ["La", 0.9603, 0.1844, 0.4793], ["O", 0.1756, 0.2888, 0.4774], ["O", 0.8592, 0.012, 0.3876], ["O", 0.7082, 0.6922, 0.0004], ["O", 0.6176, 0.254, 0.0153], ["O", 0.2956, 0.7444, 0.1838], ["O", 0.4915, 0.6765, 0.9947], ["O", 0.8461, 0.3219, 0.8159], ["P", 0.1354, 0.4127, 0.5131], ["La", 0.3998, 0.7573, 0.7905], ["La", 0.1423, 0.9516, 0.7608], ["La", 0.0715, 0.4007, 0.2046], ["O", 0.0304, 0.6634, 0.5688], ["O", 0.8759, 0.4791, 0.2472], ["O", 0.4722, 0.5881, 0.3752], ["P", 0.232, 0.0396, 0.0148], ["O", 0.3055, 0.0249, 0.413], ["La", 0.4719, 0.4968, 0.6054], ["P", 0.8684, 0.038, 0.7313], ["O", 0.6144, 0.4125, 0.7189], ["O", 0.5537, 0.4857, 0.19], ["O", 0.6077, 0.2669, 0.297], ["O", 0.7638, 0.0932, 0.1587], ["O", 0.2431, 0.6803, 0.9186], ["O", 0.1301, 0.0248, 0.549], ["La", 0.0957, 0.6166, 0.7831], ["La", 0.668, 0.2294, 0.7226], ["O", 0.646, 0.4585, 0.399], ["O", 0.49, 0.3209, 0.4769], ["O", 0.498, 0.074, 0.1675], ["La", 0.4355, 0.2694, 0.1294], ["O", 0.2321, 0.4778, 0.5827], ["O", 0.5839, 0.8388, 0.1216], ["O", 0.833, 0.5457, 0.7877], ["O", 0.7855, 0.0368, 0.8364], ["La", 0.218, 0.6874, 0.4976], ["P", 0.5936, 0.7651, 0.0107], ["O", 0.9533, 0.8562, 0.1437], ["O", 0.2238, 0.9922, 0.1412], ["O", 0.9982, 0.7591, 0.8721], ["O", 0.4095, 0.6909, 0.5834], ["O", 0.9049, 0.9129, 0.6923], ["P", 0.8705, 0.4438, 0.8688], ["O", 0.1007, 0.0388, 0.9706], ["La", 0.3172, 0.1722, 0.5983], ["O", 0.3876, 0.3248, 0.735], ["P", 0.1749, 0.9971, 0.4219], ["O", 0.2085, 0.1456, 0.7512], ["O", 0.0999, 0.0761, 0.3436], ["O", 0.5935, 0.8973, 0.6653], ["O", 0.3846, 0.9663, 0.6843], ["La", 0.7721, 0.7554, 0.7756], ["La", 0.3111, 0.5747, 0.0866], ["P", 0.61, 0.323, 0.419], ["La", 0.8701, 0.6617, 0.1595], ["O", 0.5422, 0.0701, 0.802], ["La", 0.6062, 0.5084, 0.8971], ["O", 0.2934, 0.9471, 0.9365], ["O", 0.5565, 0.9032, 0.3762], ["O", 0.708, 0.2709, 0.4931], ["O", 0.9246, 0.2483, 0.3074], ["La", 0.9322, 0.8438, 0.4809], ["O", 0.4202, 0.3935, 0.9482], ["La", 0.6282, 0.0485, 0.0083], ["O", 0.385, 0.5323, 0.7909]]}, "structure_after_r2scan": {"lattice_angstrom": [[11.895, -0.283, 0.177], [-0.283, 11.601, -0.002], [0.177, -0.002, 10.504]], "sites_fractional": [["O", 0.9371, 0.0429, 0.8862], ["La", 0.5868, 0.7255, 0.482], ["O", 0.1804, 0.9029, 0.3542], ["O", 0.8817, 0.6651, 0.3459], ["La", 0.7828, 0.3028, 0.1042], ["La", 0.8925, 0.5608, 0.5218], ["O", 0.769, 0.736, 0.5561], ["O", 0.9709, 0.4877, 0.9135], ["O", 0.576, 0.6525, 0.751], ["O", 0.0677, 0.4593, 0.6634], ["La", 0.6754, 0.0404, 0.319], ["O", 0.3312, 0.1352, 0.0033], ["P", 0.5317, 0.0059, 0.629], ["O", 0.8759, 0.1494, 0.694], ["P", 0.317, 0.4048, 0.8626], ["La", 0.1467, 0.7983, 0.1263], ["La", 0.3995, 0.9253, 0.2915], ["O", 0.6605, 0.6318, 0.2493], ["La", 0.0325, 0.2707, 0.8214], ["O", 0.0417, 0.4174, 0.4328], ["P", 0.5943, 0.5212, 0.2769], ["La", 0.9503, 0.0587, 0.132], ["O", 0.9744, 0.2557, 0.023], ["O", 0.7673, 0.4889, 0.9585], ["O", 0.2702, 0.383, 0.2098], ["O", 0.1158, 0.5918, 0.1402], ["O", 0.5645, 0.8497, 0.9134], ["O", 0.2131, 0.7654, 0.7113], ["O", 0.1953, 0.4004, 0.9148], ["O", 0.6224, 0.0767, 0.5507], ["La", 0.9502, 0.1869, 0.4569], ["O", 0.1453, 0.2819, 0.5639], ["O", 0.8568, 0.0212, 0.3842], ["O", 0.7086, 0.7291, 0.0015], ["O", 0.6372, 0.2461, 0.9452], ["O", 0.3069, 0.7303, 0.282], ["O", 0.5035, 0.6758, 0.0429], ["O", 0.8418, 0.3736, 0.7736], ["P", 0.1262, 0.4106, 0.5427], ["La", 0.3995, 0.7607, 0.7968], ["La", 0.0943, 0.9168, 0.7895], ["La", 0.0612, 0.3928, 0.178], ["O", 0.0318, 0.7001, 0.5381], ["O", 0.8846, 0.4629, 0.1825], ["O", 0.4872, 0.5411, 0.3574], ["P", 0.2806, 0.0132, 0.9836], ["O", 0.2865, 0.0931, 0.3863], ["La", 0.4379, 0.4738, 0.5946], ["P", 0.8611, 0.0353, 0.7709], ["O", 0.5729, 0.4066, 0.7247], ["O", 0.57, 0.44, 0.1656], ["O", 0.6634, 0.2541, 0.3007], ["O", 0.7545, 0.0852, 0.113], ["O", 0.2745, 0.6938, 0.9709], ["O", 0.1183, 0.0303, 0.5303], ["La", 0.1304, 0.6125, 0.8519], ["La", 0.6676, 0.2406, 0.723], ["O", 0.6754, 0.4584, 0.3772], ["O", 0.5414, 0.3115, 0.4858], ["O", 0.5009, 0.0888, 0.2003], ["La", 0.4043, 0.263, 0.1692], ["O", 0.2361, 0.4831, 0.5134], ["O", 0.5902, 0.8634, 0.1425], ["O", 0.8467, 0.5924, 0.7628], ["O", 0.7374, 0.0147, 0.8121], ["La", 0.2244, 0.7033, 0.497], ["P", 0.5918, 0.7777, 0.0337], ["O", 0.9668, 0.8544, 0.1973], ["O", 0.3335, 0.9287, 0.0758], ["O", 0.0411, 0.7689, 0.9311], ["O", 0.4046, 0.6729, 0.5755], ["O", 0.8994, 0.9311, 0.6901], ["P", 0.8572, 0.4866, 0.8489], ["O", 0.1513, 0.9992, 0.0125], ["La", 0.2908, 0.1375, 0.6494], ["O", 0.3348, 0.3205, 0.7517], ["P", 0.1692, 0.0313, 0.3931], ["O", 0.1439, 0.1214, 0.7722], ["O", 0.0905, 0.0922, 0.3055], ["O", 0.569, 0.8832, 0.6592], ["O", 0.4167, 0.9917, 0.5653], ["La", 0.7307, 0.7843, 0.7647], ["La", 0.3235, 0.5778, 0.1483], ["P", 0.6572, 0.3252, 0.4215], ["La", 0.8714, 0.6493, 0.1364], ["O", 0.5127, 0.0802, 0.7515], ["La", 0.5775, 0.5084, 0.9062], ["O", 0.3024, 0.9689, 0.846], ["O", 0.56, 0.885, 0.3881], ["O", 0.7569, 0.31, 0.5069], ["O", 0.9185, 0.2347, 0.2639], ["La", 0.9321, 0.8425, 0.427], ["O", 0.3996, 0.3921, 0.9715], ["La", 0.5866, 0.0545, 0.9918], ["O", 0.3471, 0.5261, 0.8029]]}, "run_times": ["r²SCAN and HSE06 on the channel's crystal in our DFT code (4 atoms): 11 s on 16 vCPUs (Intel Xeon).", "melt, quench and vibrations of the glass with PET-MAD, 6 runs (95 atoms): 1,522 to 2,296 s each on 4 vCPUs (AMD EPYC).", "r²SCAN relaxation of the glass in our DFT code, 6 runs (95 atoms): 286 to 818 s each on 16 vCPUs (AMD EPYC).", "levels of the glass in our DFT code, once with HSE06 and twice with dielectric-dependent PBE0, 6 runs (95 atoms): 222 to 416 s each on 16 vCPUs (AMD EPYC, Intel Xeon).", "melt and quench of the insulator on the channel with PET-MAD, 10 runs (278 atoms): 1,310 to 2,300 s each on 16 vCPUs (AMD EPYC).", "r²SCAN relaxation of the stack in our DFT code, 10 runs (368 atoms): 522 to 1,281 s each on 16 vCPUs (Intel Xeon)."]}